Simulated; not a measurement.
{"formula": "Au2AlTe3", "space_group": "Cc", "property": "orbital make-up of the electronic states", "method": {"name": "r²SCAN+rVV10, with Löwdin's projections of the states", "program": "our DFT code", "known_error": "In our tests on 61 crystals, our DFT code and VASP agreed within 0.05 eV on a centre and 1 point on a share nine times in ten, but another choice of orbitals often changes a share by 10 to 60% of itself, and typically moves a centre by 0.1 eV, or by 0.3 for an early metal's d and 0.7 for a metal's p."}, "notes": ["Our DFT code projects the states on free atoms' orbitals, made orthogonal by Löwdin's method, and our own script averages over energy, so counts and shares are approximate.", "A shell's centre is the mean energy of the middle 80% of its filled states, over all its element's atoms, and its marks are the means around their 10% and 90% points. Its count includes its share of the bonds, so a formally empty shell has one too.", "Energies are from the Fermi level, and states are counted down to −12 eV, or −17 for Al 3p, Te 5s and Te 5p. A shell may have gaps between its marks, so its centre is a mean and needn't be a level. Weight in a distant band can pull a mark far out, and the centre too.", "Densities of states are of both spins, and are converged to about 5%, except beside narrow peaks and in dips. Those at the Fermi level are averaged over about 0.1 eV, so beside a steep edge they take in its tail.", "The rest of the states lies in shells that aren't named, such as most elements' outer s, or in no orbital, as between the atoms. Most metals' empty p shells aren't projected on, so their neighbours' counts and shares take in part of that weight.", "These states are calculated without spin–orbit coupling, which would split Au 5d and Te 5p."], "structure": {"cell": {"a": 7.573, "b": 13.202, "c": 7.523, "beta": 109.32}, "sites": [["Au", "4a", 0, 0.0823, 0], ["Au", "4a", 0.0153, 0.2566, 0.502], ["Al", "4a", 0.0229, 0.4171, 0.0126], ["Te", "4a", 0.3891, 0.4123, 0.124], ["Te", "4a", 0.3884, 0.078, 0.1376], ["Te", "4a", 0.3922, 0.2467, 0.6249]], "relaxed_in": "r²SCAN+rVV10", "starting_structure": "a calculated one from the Alexandria database"}, "values": {"filled_shells": {"Au 5d": {"electrons_per_atom": 9.7, "centre_eV": -4.07, "lower_mark_eV": -5.2, "upper_mark_eV": -1.9}, "Al 3p": {"electrons_per_atom": 1.8, "centre_eV": null, "lower_mark_eV": null, "upper_mark_eV": -1.4}, "Te 5s": {"electrons_per_atom": 1.7, "centre_eV": -11.75, "lower_mark_eV": -12.3, "upper_mark_eV": -6.8}, "Te 5p": {"electrons_per_atom": 4.4, "centre_eV": -3.26, "lower_mark_eV": -5.7, "upper_mark_eV": -0.7}}, "states_at_the_fermi_level_per_eV_per_atom": 0.42, "mean_states_per_eV_per_atom_in_ranges_from_the_fermi_level": {"−1.5 to 0 eV": 0.61, "−0.3 to 0 eV": 0.4, "0 to 0.3 eV": 0.39, "0 to 1.5 eV": 0.11}, "shares_at_the_fermi_level_percent": {"Te 5p": 67, "Au 5d": 23, "Al 3p": 3, "Te 5s": 1, "the rest": 6}, "states_at_the_fermi_level_per_eV_per_atom_of_its_element": {"Au 5d": 0.29, "Al 3p": 0.065, "Te 5s": 0.011, "Te 5p": 0.57}}, "ground_state": {"method": "r²SCAN+rVV10", "program": "our DFT code", "energy_above_hull_meV_per_atom": 86, "magnetic_order": "none"}, "notes_on_the_results": {"notes": ["Part of Al 3p lies far down, among the s bands, which pull its lower mark down to −11.9 eV, and can pull its centre too, which comes out at −5.19 eV, so neither is given as a value.", "Within 1.5 eV of the Fermi level the density of states, per eV and atom and averaged over about 0.1 eV, is highest (0.81) at −1.35 eV. It stays above half of that from −2.73 to −0.23 eV, which reaches beyond those 1.5 eV. Unaveraged, it is under 0.002, as in a gap or a very light band, from about +0.68 to +1.38 eV."]}, "run_times": {"this_property": ["Our DFT code, r²SCAN+rVV10 single point with density of states (12 atoms, 180 k-points, 1,210-point k-mesh for the density of states): 2.3 min on 16 vCPUs (AMD EPYC)."]}}